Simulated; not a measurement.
{"formula": "C14H28Cu2O20", "space_group": "P-1", "property": "band gap", "method": {"name": "HSE06, without phonons or spin–orbit coupling", "program": "dft", "known_error": "In our tests on nine magnetic oxides of copper, HSE06's gap was always wider than the measured one, by 1.4 eV on average."}, "notes": ["The least direct gap is taken within one spin.", "Excitations within a partly filled d shell can absorb light far below this gap.", "Coordinates of k are in the reciprocal axes of the conventional cell.", "The remaining notes are on the crystal's structure and ground state.", "r²SCAN binds monovalent Cu in oxides too weakly against divalent Cu and the metal, by about 0.1 eV for each Cu atom in our test against measurement. So it makes Cu₂O unstable against CuO and Cu, though the real one is stable.", "r²SCAN+rVV10 can choose the wrong magnetic order, or give one to a crystal that really has none."], "caution": "The crystal's structure or ground state is in some doubt; see the notes after the results.", "values": {"band_gap_eV": 3.32, "gap_type": "indirect, but nearly direct", "valence_top_at": "zone-boundary point k = (0, 0.5, 0)", "conduction_bottom_at": "Γ", "least_direct_gap_eV": 3.34, "least_direct_gap_at": "zone-boundary point k = (0, 0.5, 0)", "sizes_of_the_largest_moments_within_atomic_spheres_μB": {"Cu": 0.79}}, "structure": {"cell": {"a": 7.166, "b": 8.143, "c": 9.439, "alpha": 83.87, "beta": 79.03, "gamma": 76.42}, "sites": [["Cu", "2i", 0.2109, 0.2045, 0.4143], ["H", "2i", -0.0373, 0.6109, 0.9186], ["H", "2i", 0.0736, 0.7248, 0.7169], ["H", "2i", 0.0886, 0.8919, 0.6164], ["H", "2i", 0.1034, 0.4938, 0.8058], ["H", "2i", 0.2105, 0.4931, 0.2719], ["H", "2i", 0.3107, 0.6398, 0.8959], ["H", "2i", 0.3469, 0.2575, 0.8649], ["H", "2i", 0.3882, 0.6719, 0.0303], ["H", "2i", 0.409, 0.113, 0.1005], ["H", "2i", 0.3806, 0.3609, 0.1839], ["H", "2i", 0.3429, 0.4696, 0.6151], ["H", "2i", 0.464, 0.58, 0.3202], ["H", "2i", 0.4845, 0.6919, 0.5875], ["H", "2i", 0.4694, 0.8485, 0.4678], ["C", "2i", 0.0178, 0.9588, 0.069], ["C", "2i", 0.1092, 0.1446, 0.8572], ["C", "2i", 0.1137, 0.2109, 0.7031], ["C", "2i", 0.1788, 0.983, 0.126], ["C", "2i", 0.2649, 0.8718, 0.2458], ["C", "2i", 0.2527, 0.1764, 0.9222], ["C", "2i", 0.287, 0.0957, 0.0561], ["O", "2i", 0.0534, 0.7817, 0.6213], ["O", "2i", 0.0956, 0.5864, 0.8679], ["O", "2i", 0.1166, 0.363, 0.6696], ["O", "2i", 0.132, 0.1027, 0.6099], ["O", "2i", 0.2501, 0.3751, 0.2486], ["O", "2i", 0.2912, 0.7139, 0.2363], ["O", "2i", 0.3222, 0.9397, 0.3383], ["O", "2i", 0.4156, 0.6789, 0.9251], ["O", "2i", 0.4313, 0.5159, 0.6566], ["O", "2i", 0.4725, 0.2001, 0.4461]], "relaxed_in": "r²SCAN+rVV10", "starting_structure": "a measured one from the Crystallography Open Database"}, "ground_state": {"method": "r²SCAN+rVV10", "program": "dft", "energy_above_hull_meV_per_atom": 99, "band_gap_eV": 1.51, "magnetic_order": "ferromagnetic", "kind_of_order_is_decided_in_this_method": false}, "notes_on_the_results": {"notes": ["Both edges belong to the minority spin.", "The remaining notes are on the crystal's structure and ground state.", "The crystal's relaxation moved far from the starting structure.", "Its volume ends 11% smaller than in the measured structure from which it began. The calculation leaves out thermal and zero-point expansion.", "The magnetic order is undecided, since the lowest states are too close to rank with confidence.", "The gap depends on the order: in r²SCAN+rVV10 and on the same k-points, another state, with opposed spins and no net moment, has a gap that is 0.09 eV wider."]}, "run_times": {"this_property": ["HSE06 single point with band energies (64 atoms, 18 k-points, bands at 6 k-points, spin-polarised): 94 s on 32 vCPUs (AMD EPYC)."]}}